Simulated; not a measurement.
{"title": "Selective deposition: the packing of a layer of Hacac [acetylacetone (enol)] on bare TiN(100)", "series": [{"series": "Selective deposition: a layer of Hacac [acetylacetone (enol)] on each surface", "what_changes": "the surface"}, {"series": "Selective deposition: a layer of each inhibitor on bare TiN(100)", "what_changes": "the inhibitor"}], "layer": "a layer of C₅H₇O₂ from Hacac, held by O–Ti bonds", "equation": "Hacac → C₅H₇O₂* + ½ H₂", "notation": "A star marks what is bound to the surface.", "method": {"slab": "The slab was cut from the bulk crystal, with 4 atomic layers. The lowest 2 are held at the bulk's places. Its pattern was then repeated in a wider cell. For this record DFT relaxed all but the 80 held atoms of the slab's 160 (Ti₈₀N₈₀), in a periodic cell of 13.36 by 13.36 Å at 90° (1.78 nm²) that is 25 Å high.", "dft": "Plane-wave PAW DFT, with a cutoff of 540 eV (around which the plane waves fade out), a 2×2 mesh of k-points shifted from Γ by 0.5 and 0.5 of a step, Gaussian smearing of 0.2 eV and a dipole correction. Each gas is one molecule in a box, at the same cutoff. Structures were converged on r²SCAN+rVV10's own forces, nearly always to 0.04 eV/Å, and to 0.1 unless a doubt says otherwise, by our optimiser, in which a learned potential only chooses the next point. Each energy is then a single point with a search for lower electronic states, magnetic ones included. The values in optB88-vdW, rev-vdW-DF2 and RPBE are such single points on r²SCAN+rVV10's structures, and not those methods' own minima or saddles. RPBE has no dispersion term, so can put a state that dispersion binds, as it does a large adsorbed molecule, far too high.", "form": "Its form is the product of a first reaction on the clean face: scission of its O–H bond at the face's N. Our rule on r²SCAN+rVV10's rates picked it as the likeliest to last, of the forms that were calculated. The hydrogen that it leaves on the face is taken to go as H₂, with no barrier calculated. The fragment may well go on to lose more, which this layer leaves out.", "search": "Molecules were added one at a time, from 693 starts in all, which the potential PET-MAD (PET-MAD-S 1.6, learned from r²SCAN without spin), with D3(BJ) added, relaxed and ranked. The molecules could change their sites, and evenly spaced starts were tried too. The best were also annealed from 450 K with a second learned potential. At each listed coverage DFT took a few steps from the best few of each search, and relaxed the lowest. A lower packing may exist."}, "known_errors": ["This method's transition states missed our check against measurements: r²SCAN+rVV10 put 18 of 19, mostly of small molecules on silicon and metals, lower against the gas than experiments do, and was off by 0.38 eV on average (76% of their mean size, or 3.7 decades in a rate at 250 °C), and rev-vdW-DF2 by 0.30 eV (59%). A second check judged r²SCAN+rVV10's mean errors by pass marks that we fixed beforehand. Its measurements are mostly of small molecules, and its desorptions mostly of weakly bound ones, near 200 K. The 55 free-energy barriers to desorption from metals were 22% off, mostly too high, which passes, but is no better than guessing one value for all (rev-vdW-DF2 was 30% off, mostly too low, and misses). Without Au and Ag r²SCAN+rVV10's error is 32%, which would miss. The 31 on bare oxides and graphite were 18% off, which passes (rev-vdW-DF2 was 29% off, and misses). The 20 prefactors of desorption were 1.5 decades off, mostly too high, which only just passes, but is no better than guessing one value for all. The 16 free-energy barriers to a first reaction on metals were 26% off, mostly too low, which misses (rev-vdW-DF2 was 26% off, mostly too low, and misses). The 14 free-energy barriers to a layer's decomposition on metals were 51% off, mostly too high, which misses, and is no better than guessing one value for all (rev-vdW-DF2 was 50% off, and misses). The worst was four times too high, in a perfect layer that left its fragments no free site, and 3 more layers gave no value. The 10 chances that a precursor reacts at a collision were 4.2 decades off, too high in 8, which misses, and is no better than guessing one value for all (rev-vdW-DF2 was 4.0 decades off, too high in 8, and misses). About half of those references are our estimates from the dose that saturates a face, whereas the calculation is for its best site. The 12 chances that H₂ or CH₄ reacts at a collision with a metal were 1.6 decades off, too high in 12, which passes (rev-vdW-DF2 was 1.0 decades off, too high in 10, and passes). The 43 full layers' densities were 27% off, which misses. On metals the outcome was right for 42 of 43 molecules that react on heating, and 18 of 27 that leave whole, which misses. Another 5 of its slowest cases hadn't ended. No rate was checked for a precursor of Mo, Ru or Hf, on a native oxide, or for any precursor on a layer.", "Of 30 random early layers that were searched again, twice as hard and from another seed, 28 (nine on conductors) were compared in r²SCAN+rVV10, as the other two had since been given another form. The full layer's count changed in 10 (36%), by one molecule in seven and by two in three, so its density is rough. At the same coverage the mean energy of adding moved by 0.05 eV on average (4% of its mean size), either way. The first molecule's moved by over 0.1 eV in five, and by 0.69 eV (32%) at most.", "Every molecule takes one form, that of the first on the clean face, and counts only if it lies about as close to the face as that. Later reactions, such as further bonds to the face or cross-links, are left out, as are the barriers to adding each molecule. The cell holds a whole number of molecules, so the density comes in steps of 0.56 per nm². A real layer has disorder and gaps that so small a cell can't show.", "Energies are electronic ones, extrapolated to no smearing, with no zero-point, thermal or entropy terms and no spin–orbit coupling. They hold for this slab and coverage, and the slab's size wasn't varied for this case.", "These are calculated steps on ideal slabs, and no forecast of whether or where a film grows, even where the methods agree. A rule that we built on such steps called 22 of 50 published cases of selective deposition rightly (44%), where always saying “no selectivity” gets 25."], "doubts": ["Some of these results are doubtful; see the notes after them."], "coverages": {"about": "An energy of adding is the equation's, for each molecule that was added since the row before, and is negative where that is favourable. Heights are those of each molecule's top atom above the clean face's four highest heavy atoms. The hidden share and the widest opening (a circle's diameter) are of the molecules' van der Waals spheres, seen from straight above. The spacing is the mean distance to the nearest molecule's foot. Charges are Bader's, for each molecule's largest fragment. All but the energies are r²SCAN+rVV10's.", "in_order": [{"molecules": 0, "per_nm2": 0.0, "dipole_e_Å": -0.25, "work_function_eV": 2.81}, {"molecules": 1, "per_nm2": 0.6, "energy_of_adding_eV": {"r²SCAN+rVV10": -2.22, "rev-vdW-DF2": -1.87, "optB88-vdW": -2.12, "RPBE": -0.86}, "bonds_to_the_face": {"O–Ti": {"for_each_molecule": 2.0, "mean_Å": 2.01}}, "heights_Å": [4.6], "spacing_Å": 13.4, "hidden_share": 0.19, "widest_opening_Å": 10.5, "charge_e": -0.79, "dipole_e_Å": -0.17, "work_function_eV": 2.72}, {"molecules": 2, "per_nm2": 1.1, "bonds_to_the_face": {"O–Ti": {"for_each_molecule": 2.0, "mean_Å": 2.01}}, "heights_Å": [4.8, 4.8], "spacing_Å": 6.7, "hidden_share": 0.36, "widest_opening_Å": 7.5, "charge_e": -0.8, "dipole_e_Å": -0.14, "work_function_eV": 2.69}, {"molecules": 3, "per_nm2": 1.7, "bonds_to_the_face": {"O–Ti": {"for_each_molecule": 2.0, "mean_Å": 1.98}}, "heights_Å": [4.5, 5.0, 5.1], "spacing_Å": 3.5, "hidden_share": 0.52, "widest_opening_Å": 6.4, "charge_e": -0.8, "dipole_e_Å": -0.03, "work_function_eV": 2.57}, {"molecules": 4, "per_nm2": 2.2, "bonds_to_the_face": {"O–Ti": {"for_each_molecule": 2.0, "mean_Å": 1.98}}, "heights_Å": [4.8, 4.9, 4.9, 5.1], "spacing_Å": 4.3, "hidden_share": 0.7, "widest_opening_Å": 4.0, "charge_e": -0.81, "dipole_e_Å": -0.02, "work_function_eV": 2.55}, {"molecules": 5, "per_nm2": 2.8, "bonds_to_the_face": {"O–Ti": {"for_each_molecule": 2.0, "mean_Å": 1.98}}, "heights_Å": [4.5, 4.6, 4.9, 4.9, 5.1], "spacing_Å": 4.3, "hidden_share": 0.87, "widest_opening_Å": 2.3, "charge_e": -0.81, "dipole_e_Å": -0.04, "work_function_eV": 2.56}, {"molecules": 6, "per_nm2": 3.4, "is": "the full layer", "bonds_to_the_face": {"O–Ti": {"for_each_molecule": 2.0, "mean_Å": 1.98}}, "heights_Å": [4.9, 4.9, 5.0, 5.0, 5.1, 5.1], "spacing_Å": 4.2, "hidden_share": 0.95, "widest_opening_Å": 0.7, "charge_e": -0.82, "dipole_e_Å": -0.06, "work_function_eV": 2.56}, {"molecules": 7, "per_nm2": 3.9, "is": "one more than the full layer", "bonds_to_the_face": {"O–Ti": {"for_each_molecule": 1.9, "mean_Å": 1.97}}, "heights_Å": [5.1, 5.1, 5.1, 5.2, 5.2, 5.2, 7.0], "spacing_Å": 3.6, "hidden_share": 0.99, "widest_opening_Å": 0.4, "charge_e": -0.78, "dipole_e_Å": -0.24, "work_function_eV": 2.73}]}, "full_layer": {"criterion": "By our own criterion the layer is full once further molecules would each gain over 1.5 eV less than the first, on average. That is, roughly and within bounds of our own, how much more weakly a molecule could bind and still be taken up and stay at 200 °C.", "molecules": 6, "per_nm2": 3.4, "count_by_each_method_among_the_listed_coverages": {"r²SCAN+rVV10": 6, "rev-vdW-DF2": 6, "optB88-vdW": 6, "RPBE": 5}}, "values": [{"quantity": "the energy of adding the first molecule", "eV": {"r²SCAN+rVV10": -2.22, "rev-vdW-DF2": -1.87, "optB88-vdW": -2.12, "RPBE": -0.86}, "agreement": "The slab's 3 methods with dispersion agree on the sign, and span 0.35 eV, or 16% of r²SCAN+rVV10's value. RPBE, without dispersion, has the same sign as r²SCAN+rVV10."}, {"quantity": "the mean energy of adding a molecule, up to the full layer", "eV": {"r²SCAN+rVV10": -2.29, "rev-vdW-DF2": -1.92, "optB88-vdW": -2.25, "RPBE": -0.44}, "agreement": "The slab's 3 methods with dispersion agree on the sign, and span 0.37 eV, or 16% of r²SCAN+rVV10's value. RPBE, without dispersion, has the same sign as r²SCAN+rVV10."}], "notes": ["On a 3×3 mesh of k-points, r²SCAN+rVV10 moves the first molecule's energy by -0.04 eV (2%).", "On a 3×3 mesh of k-points, r²SCAN+rVV10 moves the full layer's mean energy by -0.03 eV (1%).", "optB88-vdW's values are less sure, since the program warned of the cell with 3 molecules, the cell with 4 molecules and the cell with 7 molecules (density in vacuum).", "rev-vdW-DF2's values are less sure, since the program warned of the cell with 3 molecules, the cell with 4 molecules, the cell with 5 molecules, the cell with 7 molecules and the layer with a hole (density in vacuum).", "RPBE's values are less sure, since the program warned of the cell with 2 molecules, the cell with 3 molecules, the cell with 4 molecules, the cell with 5 molecules, the cell with 6 molecules, the cell with 7 molecules and the layer with a hole (density in vacuum)."], "structure": {"about": "The full layer as r²SCAN+rVV10 relaxed it, in Å, without the hydrogens on carbon. The vacuum lies along +z.", "cell_in_the_plane": [[13.36, 0.0], [0.0, 13.36]], "molecules": ["C 9.14 6.83 16.40; C 8.96 8.09 15.60; O 9.30 8.04 14.37; C 8.47 9.24 16.23; C 8.11 10.46 15.63; C 7.82 11.65 16.50; O 8.02 10.65 14.38", "C 11.39 -2.22 16.45; C 10.94 -1.08 15.58; O 10.73 -1.36 14.37; C 10.72 0.19 16.15; C 10.04 1.26 15.57; C 9.87 2.53 16.36; O 9.49 1.25 14.42", "C 6.48 2.51 15.48; C 6.81 3.95 15.19; O 7.75 4.18 14.38; C 6.07 4.96 15.82; C 6.10 6.32 15.47; C 5.58 7.36 16.42; O 6.59 6.77 14.39", "C 2.46 6.83 16.40; C 2.28 8.09 15.60; O 2.62 8.04 14.37; C 1.79 9.24 16.23; C 1.43 10.46 15.63; C 1.14 11.65 16.50; O 1.34 10.65 14.38", "C 4.71 -2.22 16.45; C 4.26 -1.08 15.58; O 4.05 -1.36 14.37; C 4.04 0.19 16.15; C 3.36 1.27 15.57; C 3.20 2.54 16.36; O 2.81 1.25 14.42", "C -0.20 2.51 15.48; C 0.13 3.94 15.19; O 1.07 4.18 14.37; C -0.61 4.95 15.82; C -0.58 6.32 15.47; C -1.10 7.35 16.43; O -0.09 6.77 14.39"], "atoms_of_the_face_that_they_are_bonded_to": "Ti 2.67 1.33 12.43; Ti 1.34 10.68 12.43; Ti 4.00 12.02 12.41; Ti 9.35 1.33 12.43; Ti 0.01 6.67 12.40; Ti 2.68 8.02 12.42; Ti 8.02 10.68 12.43; Ti 10.68 12.02 12.41; Ti 1.34 4.00 12.39; Ti 6.69 6.67 12.40; Ti 9.36 8.02 12.42; Ti 8.02 4.00 12.39"}, "notes_on_the_results": {"doubts": ["The program warned of the cell with 3 molecules (density in vacuum).", "The program warned of the cell with 4 molecules (density in vacuum).", "The program warned of the cell with 5 molecules (density in vacuum).", "The program warned of the cell with 7 molecules (density in vacuum).", "The program warned of the layer with a hole (density in vacuum)."]}, "run_times": ["search for a layer's packing with the learned potential PET-MAD and D3(BJ), 8 runs (174 to 272 atoms): 477 to 2,182 s each on 32 vCPUs (AMD EPYC, Intel Xeon).", "r²SCAN+rVV10 relaxation, with the learned potential PET-MAD choosing the steps, 3 runs (160 to 230 atoms): 131 to 470 s each on 16 vCPUs (AMD EPYC).", "r²SCAN+rVV10 single point, with a search for lower electronic states, 10 runs (160 to 258 atoms): 904 to 1,855 s each on 16 vCPUs (AMD EPYC).", "anneals by molecular dynamics, and relaxations with a learned potential, and not DFT, 7 runs (174 to 258 atoms): 130 to 185 s each on one shared H100.", "r²SCAN+rVV10 start of a relaxation, with the learned potential PET-MAD choosing the steps, 35 runs (174 to 258 atoms): 140 to 1,110 s each on 16 vCPUs (AMD EPYC, Intel Xeon).", "r²SCAN+rVV10 relaxation of a molecule in the DFT code, with the learned potential PET-MAD choosing the steps, 2 runs (2 to 15 atoms): 11 to 35 s each on 8 vCPUs (AMD EPYC).", "r²SCAN+rVV10 single point of a molecule in the DFT code, with a search for lower electronic states, 2 runs (2 to 15 atoms): 20 to 32 s each on 8 vCPUs (AMD EPYC).", "search for a layer's weakest molecule with the learned potential PET-MAD and D3(BJ) (244 atoms): 225 s on 16 vCPUs (AMD EPYC).", "rev-vdW-DF2 single point, with a search for lower electronic states, 9 runs (160 to 258 atoms): 343 to 748 s each on 16 vCPUs (AMD EPYC, Intel Xeon).", "optB88-vdW single point, with a search for lower electronic states, 9 runs (160 to 258 atoms): 381 to 723 s each on 16 vCPUs (AMD EPYC).", "RPBE single point, with a search for lower electronic states, 9 runs (160 to 258 atoms): 381 to 555 s each on 16 vCPUs (AMD EPYC).", "rev-vdW-DF2 single point of a molecule in the DFT code, with a search for lower electronic states, 2 runs (2 to 15 atoms): 18 to 20 s each on 8 vCPUs (AMD EPYC).", "optB88-vdW single point of a molecule in the DFT code, with a search for lower electronic states, 2 runs (2 to 15 atoms): 16 to 18 s each on 8 vCPUs (AMD EPYC).", "RPBE single point of a molecule in the DFT code, with a search for lower electronic states, 2 runs (2 to 15 atoms): 9 to 12 s each on 8 vCPUs (AMD EPYC).", "r²SCAN+rVV10 single point, with a search for lower electronic states, 3 runs (160 to 244 atoms): 782 to 1,363 s each on 32 vCPUs (AMD EPYC)."]}